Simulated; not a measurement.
{"title": "GaCH₃(g) + H* → GaH(CH₃)*, at a surface Ge atom next to Si on H-covered Si(001)-2×1", "sort": "insertion in a surface bond", "process": "epitaxy on Si from the vapour, or its doping, pretreatment or contamination", "equation": "GaCH₃(g) + H* → GaH(CH₃)*", "surface": "H-covered Si(001)-2×1: rows of dimers, eight to a cell. Each dangling bond bears H. The site is the two atoms of one dimer (Ge and Si), which each bear H. The step takes place at the first of those two atoms. In the equation, * marks a group on the surface.", "molecules": ["monomethylgallium"], "series": [{"series": "insertion in a surface bond, as the reaction changes (crystal: Si; face: (001)-2×1; cover of the other sites: H; at a surface Ge atom next to Si)", "what_changes": "the reaction", "here": "GaCH₃(g) + H* → GaH(CH₃)*"}, {"series": "insertion in a surface bond, as the site's atoms change (reaction: GaCH₃(g) + H* → GaH(CH₃)*; crystal: Si; face: (001)-2×1; cover of the other sites: H)", "what_changes": "the site's atoms", "here": "at a surface Ge atom next to Si"}], "method": {"slab": "The slab has 7 atomic layers, and was built at the bulk's r²SCAN+rVV10 lattice constants. Its lowest two layers are held, as is the underside's ending of H. The top's reconstruction and cover were chosen, and weren't tested against others. For this record DFT relaxed all but the 64 held atoms of the slab's 160 (GeSi₁₁₁H₄₈), in a periodic cell of 15.37 by 15.37 Å at 90° (2.36 nm²) that is 27.5 Å high. Any DFT that went into making the slab beforehand, as for its lattice constants, was done in our DFT code, another plane-wave PAW code.", "dft": "Plane-wave PAW DFT in VASP 6.6.1, with a cutoff of 500 eV, the single k-point (0.25, 0.25), Gaussian smearing of 0.02 eV and a dipole correction. Each gas is one molecule in a box, at the same cutoff. The PAW datasets are VASP's C_GW_new, Ga_d, Ge_d, H_GW and Si, whose projectors are applied in real space on slabs. Structures were converged on r²SCAN+rVV10's own forces, to 0.03 eV/Å unless a doubt says otherwise, by our optimiser, in which a learned potential only chooses the next point. Each energy is then a single point from a fresh start, with its total moment held at a whole number. Where a closed shell on a slab had orbitals that polarise easily, or a narrow gap, a start with opposed moments was tried too, and a triplet if that won, if the gap was narrow or, in r²SCAN+rVV10, if one atom had filled and empty levels close together. A molecule with a small gap was tried at other total moments. Other methods began from r²SCAN+rVV10's moments, and on a slab kept an open shell's total. The lowest state is given, and that search can miss a lower one. The values in HSE06-D3(BJ), rev-vdW-DF2 and RPBE are such single points on r²SCAN+rVV10's structures, and not those methods' own minima or saddles. RPBE has no dispersion term, so can put a state that dispersion binds, as it does a large adsorbed molecule, far too high. Short launches in RPBE start each run, seed its spins, and print the charges of r²SCAN+rVV10's orbitals, which they then hold still. Their energies and forces, of which VASP can warn, aren't used.", "search": "Paths were searched with the potential PET-MAD (PET-MAD-S 1.6, learned from r²SCAN without spin), with D3(BJ) added. From 1 choice of reacting atoms it relaxed 112 poses with the bonds half made, tried to climb from 19 of them to saddles, and drove the bonds from 10 other starts, and found 10 paths, repeats included. 3 of the lowest paths were then tried in DFT. The record gives one that runs downhill from the gas if there is one, and otherwise the lowest, preferring those without side reactions. Each saddle has a negative curvature in DFT, and was followed down on both sides. A lower path, or another reaction altogether, may exist. Any barrier between the gas and the path's start wasn't searched for in DFT.", "clusters": "A value “on a cluster” is the slab's in HSE06-D3(BJ), plus the named method's less HSE06-D3(BJ)'s on CH29GaGeSi15, which is cut from each structure around the reacting atoms, with H on its 20 cut bonds. A gas is its own cluster. Those runs are PySCF's, all-electron and scalar-relativistic (X2C), with density fitting and no counterpoise correction. The functionals are in x2c-TZVPPall with added diffuse functions, and the VV10 and rVV10 terms are evaluated on densities that were converged without them. Whatever the cluster leaves out, such as most of a molecule's binding by dispersion, stays the hybrid's. As a test of the cut, the change from r²SCAN+rVV10 to HSE06-D3(BJ) in the barrier differs by 0.05 eV between cluster and slab, or 6% of that value. In six other cases, ωB97M-V's values on a cluster lay a mean 0.07 eV (6%) from its values on the whole slab in our DFT code, mostly binding more, and 0.19 eV (25%) for one adsorption.", "zero_point_terms": "They are harmonic, from the vibrations of 11 atoms at and around the reacting bonds, with all the others held. Each is for r²SCAN+rVV10's own states, and needn't suit a method whose value is between others. DFT's are from central differences of 0.03 Å, which soften the turning of an X–H, so that a free H₂'s or HF's reads up to about 200i cm⁻¹. "}, "known_errors": ["This sort of step hasn't been checked against measurements. Where 17 of our saddles' energies from the gas were set against experiments, mostly for small molecules on silicon and metals, r²SCAN+rVV10 was off by 0.38 eV on average (70% of their mean size), and too low in 16. On the same structures the error was 0.30 eV (55%) in rev-vdW-DF2, 0.28 eV (51%) in RPBE. These checks, and any counts of repeated searches, are from calculations in our DFT code, another code. On our DFT code's structures for 81 cases, VASP's barriers and energies differed from that code's by a mean 0.016 eV in r²SCAN+rVV10 (1.4% of their mean size), by 0.009 eV or less in HSE06-D3(BJ) and RPBE (under 1%), and by 0.031 eV in rev-vdW-DF2 (3%). In the 38 quickest of 64 cases that were repeated whole, r²SCAN+rVV10's values differed by a median 0.013 eV (1%). But three of those searches ended with another path or site, and had values up to fourfold, or 1.5 eV, apart.", "In 94 random steps of this kind, a second search with two to four times the tries found a path more than 0.1 eV lower, or one with no barrier, in 6, where barriers averaged 1.0 eV. Six slower ones hadn't ended, and neither search can find a mechanism that wasn't among its routes.", "In our DFT code, a finer k-mesh moved barriers and reaction energies by under 0.01 eV on average (under 1%), and by 0.17 eV at most.", "Energies are electronic ones, extrapolated to no smearing, with no zero-point, thermal or entropy terms and no spin–orbit coupling. They hold for this slab and coverage, and the slab's size wasn't varied for this case."], "reacting_bonds": {"site_and_mechanism": "the Ga atom enters the Ge–H bond", "bonds_to_form": ["Ga161–Ge11", "Ga161–H159"], "bonds_to_break": ["Ge11–H159"]}, "outcome": "One saddle was found on the path.", "values": [{"quantity": "barrier", "definition": "The energy of the saddle less that of the adsorbed complex. The path itself starts 0.24 eV above the latter, and no barrier between those two was calculated.", "eV": {"r²SCAN+rVV10": 0.77, "HSE06-D3(BJ)": 1.02, "rev-vdW-DF2": 0.76, "RPBE": 0.73, "ωB97M-V on a cluster": 1.2}, "agreement": "The slab's 3 methods with dispersion span 0.26 eV, or 34% of r²SCAN+rVV10's value.", "zero_point_term_to_add_eV": {"r²SCAN+rVV10": -0.03}}, {"quantity": "saddle's energy from the gas", "definition": "The energy of the saddle less that of the reactants apart. It's negative where the saddle lies below the gas's level.", "eV": {"r²SCAN+rVV10": 0.09, "HSE06-D3(BJ)": 0.21, "rev-vdW-DF2": 0.16, "RPBE": 0.7, "ωB97M-V on a cluster": 0.72}, "agreement": "The slab's 3 methods with dispersion agree on the sign, and span 0.12 eV. RPBE, without dispersion, has the same sign as r²SCAN+rVV10.", "zero_point_term_to_add_eV": {"r²SCAN+rVV10": 0.01}}, {"quantity": "reverse barrier", "definition": "The energy of the saddle less that of the path's end.", "eV": {"r²SCAN+rVV10": 1.57, "HSE06-D3(BJ)": 1.67, "rev-vdW-DF2": 1.38, "RPBE": 1.47, "ωB97M-V on a cluster": 1.96}, "agreement": "The slab's 3 methods with dispersion span 0.29 eV, or 18% of r²SCAN+rVV10's value.", "zero_point_term_to_add_eV": {"r²SCAN+rVV10": -0.05}}, {"quantity": "adsorption energy", "definition": "The energy of the adsorbed complex less that of the reactants apart. It's negative where the gas binds, before it reacts. Only places near the reacting sites were searched.", "eV": {"r²SCAN+rVV10": -0.68, "HSE06-D3(BJ)": -0.8, "rev-vdW-DF2": -0.6, "RPBE": -0.03, "ωB97M-V on a cluster": -0.49}, "agreement": "The slab's 3 methods with dispersion agree on the sign, and span 0.20 eV, or 29% of r²SCAN+rVV10's value.", "zero_point_term_to_add_eV": {"r²SCAN+rVV10": 0.03}}, {"quantity": "reaction energy", "definition": "The energy of the path's end less that of the reactants apart. It's negative where the step releases energy. The product is the minimum in which this path ends, and may not be the lowest.", "eV": {"r²SCAN+rVV10": -1.49, "HSE06-D3(BJ)": -1.46, "rev-vdW-DF2": -1.22, "RPBE": -0.77, "ωB97M-V on a cluster": -1.24}, "agreement": "The slab's 3 methods with dispersion agree on the sign, and span 0.27 eV, or 18% of r²SCAN+rVV10's value. RPBE, without dispersion, has the same sign as r²SCAN+rVV10.", "zero_point_term_to_add_eV": {"r²SCAN+rVV10": 0.06}}], "rate_constants": {"about": "log₁₀ of rates in s⁻¹ over one saddle at one site, by harmonic transition-state theory. Each takes its method's energies, and r²SCAN+rVV10's quantum vibrations of the atoms that the zero-point terms cover, with those under 50 cm⁻¹ raised to that. The spread is that of the methods with dispersion. It isn't the whole error, since tunnelling, other paths, anharmonic motion and the other atoms' entropy are left out. None is given where a barrier is too low for the theory, or from a molecule that the method binds by under 3kT. They haven't been checked against measurements, and aren't rates of growth or etching.", "tables": [{"of": "From the gas over the saddle. It's for a free site and an ideal gas at 1 Torr, and holds while adsorbed molecules mostly desorb again. None is given where they would mostly fill the site.", "rates": [{"celsius": 400, "log10_per_second": {"r²SCAN+rVV10": 1.7, "HSE06-D3(BJ)": 0.8, "rev-vdW-DF2": 1.2, "RPBE": -2.9, "ωB97M-V on a cluster": -3.0}, "spread_in_decades": 4.7}, {"celsius": 600, "log10_per_second": {"r²SCAN+rVV10": 2.1, "HSE06-D3(BJ)": 1.4, "rev-vdW-DF2": 1.6, "RPBE": -1.5, "ωB97M-V on a cluster": -1.6}, "spread_in_decades": 3.7}, {"celsius": 800, "log10_per_second": {"r²SCAN+rVV10": 2.3, "HSE06-D3(BJ)": 1.7, "rev-vdW-DF2": 2.0, "RPBE": -0.5, "ωB97M-V on a cluster": -0.6}, "spread_in_decades": 2.9}, {"celsius": 1000, "log10_per_second": {"r²SCAN+rVV10": 2.5, "HSE06-D3(BJ)": 2.0, "rev-vdW-DF2": 2.2, "RPBE": 0.1, "ωB97M-V on a cluster": 0.0}, "spread_in_decades": 2.5}]}, {"of": "From the adsorbed complex over the saddle. The molecule can desorb instead, so this doesn't rank gases by how readily they react.", "rates": [{"celsius": 400, "log10_per_second": {"r²SCAN+rVV10": 6.7, "HSE06-D3(BJ)": 4.8, "rev-vdW-DF2": 6.7, "RPBE": null, "ωB97M-V on a cluster": 3.4}, "spread_in_decades": 3.3}, {"celsius": 600, "log10_per_second": {"r²SCAN+rVV10": 7.9, "HSE06-D3(BJ)": 6.5, "rev-vdW-DF2": 8.0, "RPBE": null, "ωB97M-V on a cluster": 5.4}, "spread_in_decades": 2.6}, {"celsius": 800, "log10_per_second": {"r²SCAN+rVV10": 8.7, "HSE06-D3(BJ)": 7.6, "rev-vdW-DF2": 8.8, "RPBE": null, "ωB97M-V on a cluster": 6.7}, "spread_in_decades": 2.1}, {"celsius": 1000, "log10_per_second": {"r²SCAN+rVV10": 9.3, "HSE06-D3(BJ)": 8.3, "rev-vdW-DF2": 9.3, "RPBE": null, "ωB97M-V on a cluster": 7.6}, "spread_in_decades": 1.7}]}, {"of": "Backwards from the path's end over the saddle.", "rates": [{"celsius": 400, "log10_per_second": {"r²SCAN+rVV10": 1.4, "HSE06-D3(BJ)": 0.7, "rev-vdW-DF2": 2.8, "RPBE": 2.2, "ωB97M-V on a cluster": -1.5}, "spread_in_decades": 4.3}, {"celsius": 600, "log10_per_second": {"r²SCAN+rVV10": 4.1, "HSE06-D3(BJ)": 3.5, "rev-vdW-DF2": 5.2, "RPBE": 4.6, "ωB97M-V on a cluster": 1.8}, "spread_in_decades": 3.4}, {"celsius": 800, "log10_per_second": {"r²SCAN+rVV10": 5.7, "HSE06-D3(BJ)": 5.3, "rev-vdW-DF2": 6.6, "RPBE": 6.2, "ωB97M-V on a cluster": 3.9}, "spread_in_decades": 2.7}, {"celsius": 1000, "log10_per_second": {"r²SCAN+rVV10": 6.9, "HSE06-D3(BJ)": 6.5, "rev-vdW-DF2": 7.6, "RPBE": 7.3, "ωB97M-V on a cluster": 5.3}, "spread_in_decades": 2.3}]}]}, "notes": ["HSE06-D3(BJ)'s exact exchange is on VASP's coarser grid (PRECFOCK = Fast). "], "states": {"about": "All of these are r²SCAN+rVV10's, unless a key names another method. An atom's number is its place in the cell, and a bonded neighbour is any atom within about 1.3 times the sum of the covalent radii, which at a saddle can be a mere contact. Energies count from the surface before the step, with any arriving gas far away. An imaginary wavenumber is from DFT's curvature along a direction that the optimiser's model gave, so its size is roughly a lower limit. Stiff vibrations are the harmonic ones above 1300 cm⁻¹, of the atoms around the reacting bonds alone. A slab's gap and edges are those of the whole thin slab at its k-points, surface states and underside included, so they aren't the material's own. Those points omit Γ, so they can overstate even the slab's gap, and serve only to compare states. Where a molecule has no bound empty level, its LUMO is a state of its box. The dipole is the whole cell's, and is positive where its positive end is on top. Bader's charges are left out where their basins were doubtful, and on a slab with covalent bonds between like atoms, where their signs can mislead. Hirshfeld's are on another scale, and are usually several times smaller. ", "in_order": [{"state": "the surface before the step", "is": "a minimum", "lengths_Å": {"Ge11–H159": 1.54}, "stiff_vibrations_per_cm": [2064, 2158], "bonded_neighbours_Å": {"Ge11": "H159 1.54, Si23 2.39, Si27 2.39, Si12 2.45", "H159": "Ge11 1.54"}, "hirshfeld_charges_e": {"Ge11": 0.05, "H159": -0.06}, "gap_eV": {"r²SCAN+rVV10": 1.98, "HSE06-D3(BJ)": 2.42}, "band_edges_from_the_vacuum_eV": {"r²SCAN+rVV10": {"highest_filled": -5.38, "lowest_empty": -3.39}, "HSE06-D3(BJ)": {"highest_filled": -5.61, "lowest_empty": -3.2}}, "dipole_e_Å": 0.21}, {"state": "the arriving gas", "is": "a molecule of GaCH₃", "stiff_vibrations_per_cm": [1416, 1419, 2982, 3070, 3071], "bonded_neighbours_Å": {"Ga161": "C162 2.02"}, "hirshfeld_charges_e": {"Ga161": 0.22}, "homo_lumo_gap_eV": {"r²SCAN+rVV10": 3.08, "HSE06-D3(BJ)": 3.62}}, {"state": "the adsorbed complex", "is": "a minimum off the path, the lowest that was found with the gas whole, which may lie at another site", "energy_eV": -0.68, "lengths_Å": {"Ga161–Si26": 2.91, "Ga161–Si27": 2.96}, "stiff_vibrations_per_cm": [1420, 1421, 2013, 2157, 3009, 3104, 3107], "bonded_neighbours_Å": {"Si26": "Si14 2.36, Si10 2.36, Si42 2.37, Si41 2.40, Ga161 2.91", "Si27": "Si15 2.35, Si42 2.37, Si43 2.40, Ge11 2.40, Ga161 2.96", "Ga161": "C162 2.00, Si26 2.91, Si27 2.96"}, "hirshfeld_charges_e": {"Si26": -0.03, "Si27": -0.02, "Ga161": 0.29}, "gap_eV": {"r²SCAN+rVV10": 1.42, "HSE06-D3(BJ)": 1.77}, "dipole_e_Å": 0.33, "other_bonds_since_the_reactants": "Si26–Ga161 and Si27–Ga161 formed"}, {"state": "the path's start", "is": "a minimum", "energy_eV": -0.44, "lengths_Å": {"Ga161–Ge11": 3.04, "Ga161–H159": 2.48, "Ge11–H159": 1.55}, "other_bonds_since_the_reactants": "Si12–Ga161 formed"}, {"state": "the saddle", "is": "a saddle", "energy_eV": 0.09, "lengths_Å": {"Ga161–Ge11": 2.91, "Ga161–H159": 1.62, "Ge11–H159": 1.99}, "angles_deg": {"H159–Ge11–Ga161": 32, "Ge11–H159–Ga161": 107}, "imaginary_wavenumber_per_cm": 547, "stiff_vibrations_per_cm": [1431, 1440, 1641, 1724, 3039, 3130, 3139], "bonded_neighbours_Å": {"Ge11": "Si27 2.40, Si23 2.42, Si12 2.44, Ga161 2.91", "H159": "Ga161 1.62", "Ga161": "H159 1.62, H160 1.99, C162 1.98, Ge11 2.91, Si12 2.97"}, "hirshfeld_charges_e": {"Ge11": -0.01, "H159": -0.07, "Ga161": 0.25}, "gap_eV": {"r²SCAN+rVV10": 1.46, "HSE06-D3(BJ)": 1.78}, "dipole_e_Å": 0.4, "other_bonds_since_the_reactants": "Si12–Ga161 and H160–Ga161 formed"}, {"state": "the path's end", "is": "a minimum", "energy_eV": -1.49, "lengths_Å": {"Ga161–Ge11": 2.4, "Ga161–H159": 1.56, "Ge11–H159": 3.34}, "stiff_vibrations_per_cm": [1434, 1439, 1941, 2068, 3023, 3108, 3121], "bonded_neighbours_Å": {"Ge11": "Si23 2.39, Si27 2.40, Si12 2.50, Ga161 2.40", "H159": "Ga161 1.56", "Ga161": "H159 1.56, C162 1.96, Ge11 2.40"}, "hirshfeld_charges_e": {"Ge11": -0.06, "H159": -0.12, "Ga161": 0.32}, "gap_eV": {"r²SCAN+rVV10": 1.99, "HSE06-D3(BJ)": 2.42}, "dipole_e_Å": 0.34}]}, "structures": {"about": "Positions in Å of the reacting groups and the atoms that hold them, with the vacuum along +z. The slab is periodic in its plane, so two bonded atoms may be printed a cell apart. The minima and saddles are r²SCAN+rVV10's.", "the path's start": "Ge11 8.39 7.67 14.98; Si12 10.85 7.68 14.96; Si23 7.79 5.71 13.74; Si27 7.79 9.65 13.78; H159 7.84 7.62 16.43; H160 11.41 7.59 16.36; Ga161 9.71 8.91 17.43; C162 9.71 7.38 18.76; H163 9.66 6.39 18.30; H164 10.61 7.43 19.37; H165 8.85 7.49 19.43", "the saddle": "Ge11 8.32 7.70 15.09; Si12 10.75 7.71 14.88; Si23 7.78 5.73 13.78; Si27 7.81 9.62 13.76; H159 8.57 8.72 16.79; H160 11.21 7.85 16.37; Ga161 9.69 7.92 17.65; C162 9.59 6.03 18.22; H163 10.25 5.40 17.62; H164 9.90 5.97 19.27; H165 8.57 5.66 18.13", "the path's end": "Ge11 8.31 7.68 15.06; Si12 10.80 7.69 14.93; Si23 7.80 5.74 13.77; Si27 7.80 9.63 13.77; H159 9.13 9.26 17.89; H160 11.33 7.70 16.34; Ga161 8.89 7.80 17.39; C162 9.24 6.19 18.45; H163 9.67 5.40 17.83; H164 9.92 6.42 19.27; H165 8.30 5.82 18.87"}, "run_times": ["relaxations with the learned potential PET-MAD and D3(BJ) (160 atoms): 31 s on 8 vCPUs (AMD EPYC).", "search for the step's paths with the learned potential PET-MAD and D3(BJ) (165 atoms): 1,707 s on 16 vCPUs (Intel Xeon).", "single points of a molecule or a capped cluster in HSE06-D3(BJ), ωB97M-V, r²SCAN+rVV10, in a triple-zeta basis, in PySCF, 4 runs (42 to 47 atoms): 591 to 890 s each on 32 vCPUs (AMD EPYC, Intel Xeon).", "single points of a molecule or a capped cluster in HSE06-D3(BJ), ωB97M-V, r²SCAN+rVV10, in a triple-zeta basis, in PySCF (5 atoms): 18 s on 8 vCPUs (AMD EPYC)."]}